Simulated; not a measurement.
{"series": "On fluorinated anatase TiO₂(101), with 10.3 F per nm², a compound of Si hands one Cl to one Ti atom, and leaves with one of the surface's halogen atoms", "what_changes": "the ligands that stay", "about": "These values are gathered from the members' own records, and the series may have further members that aren't given here. A pair of members is compared in the methods that have both. The methods disagree on it if two put it in opposite orders, each by more than any stated margin, and it's otherwise too close to tell if one is within that margin. Signs are counted likewise. A percentage is null where the mean size is within the margin. Agreement between methods doesn't show that they're right.", "quantities": [{"quantity": "the barrier from the lowest earlier minimum on the surface to the saddle, in eV", "methods_and_checks": ["A model of a step in thermal atomic layer etching. Materials and reagents are varied systematically, so this pair needn't be a known or workable etch. A star marks what is bound to the surface. Each gas is the one written molecule, though some would condense or form dimers, as those of Al and Ga do strongly. Plane-wave PAW DFT on slabs in the DFT code, with no zero-point terms. A learned potential proposed the structures, r²SCAN+rVV10 converged them, and any other method is a single point on those. This sort missed our check against the temperatures at which chlorosilanes begin to exchange Cl for F on fluoride powders, which tests only an order. Over 14 cases, the path's highest point over the free reagent in r²SCAN+rVV10 put 16 of 22 like pairs (73%) in the measured order, where the mark was 75% and chance gives 50%. No other reagent or sort of surface was tested. Si(CH₃)₄, which doesn't react, lay above SiCl₄ on 5 of the 5 fluorides that have both values, where the mark was 5 of 6. No single step's measured barrier was found. RPBE has no dispersion term, so can put a state that dispersion binds, as it does a large adsorbed molecule, far too high. The methods' agreement is therefore also counted without it. A search with twice the effort and another seed led DFT to a highest saddle or a product over 0.1 eV lower in 8 of 28 repeated cases (by up to 1.19 eV), and to another sort of outcome in 3. On bare oxides alone, it found a lower one in 4 of 7. "], "members": [{"member": "SiCl₂(CH₃)₂", "note": "F* + SiCl₂(CH₃)₂ → Cl* + SiFCl(CH₃)₂. Si goes to a terminal F of the same Ti atom. Its own record lists a doubt.", "r²SCAN+rVV10": 1.27, "HSE06-D3(BJ)": 1.4, "rev-vdW-DF2": 1.26, "RPBE": 1.77}, {"member": "SiCl₄", "note": "F* + SiCl₄ → Cl* + SiFCl₃. Si goes to a terminal F of the same Ti atom.", "r²SCAN+rVV10": 1.36, "HSE06-D3(BJ)": 1.48, "rev-vdW-DF2": 1.36, "RPBE": 1.88, "ωB97M-V": 1.48}], "agreement": {"margin": 0.03, "all methods but RPBE": {"on_each_member's_sign": {"agree": 2, "disagree": 0}, "on_each_pair's_order": {"agree": 1, "disagree": 0}}, "all methods": {"on_each_member's_sign": {"agree": 2, "disagree": 0}, "on_each_pair's_order": {"agree": 1, "disagree": 0}}, "HSE06-D3(BJ) against r²SCAN+rVV10": {"on_each_member's_sign": {"agree": 2, "disagree": 0}, "on_each_pair's_order": {"agree": 1, "disagree": 0}, "mean_difference": 0.125, "mean_absolute_difference_as_percent_of_the_mean_size": 9.5, "mean_absolute_difference_in_changes_between_members_as_percent_of_their_mean_size": 11.1}, "rev-vdW-DF2 against r²SCAN+rVV10": {"on_each_member's_sign": {"agree": 2, "disagree": 0}, "on_each_pair's_order": {"agree": 1, "disagree": 0}, "mean_difference": -0.005, "mean_absolute_difference_as_percent_of_the_mean_size": 0.4, "mean_absolute_difference_in_changes_between_members_as_percent_of_their_mean_size": 11.1}, "RPBE against r²SCAN+rVV10": {"on_each_member's_sign": {"agree": 2, "disagree": 0}, "on_each_pair's_order": {"agree": 1, "disagree": 0}, "mean_difference": 0.51, "mean_absolute_difference_as_percent_of_the_mean_size": 38.8, "mean_absolute_difference_in_changes_between_members_as_percent_of_their_mean_size": 22.2}}}, {"quantity": "the largest rise on the whole way from the reactants to the products, any desorption included, in eV", "methods_and_checks": ["A model of a step in thermal atomic layer etching. Materials and reagents are varied systematically, so this pair needn't be a known or workable etch. A star marks what is bound to the surface. Each gas is the one written molecule, though some would condense or form dimers, as those of Al and Ga do strongly. Plane-wave PAW DFT on slabs in the DFT code, with no zero-point terms. A learned potential proposed the structures, r²SCAN+rVV10 converged them, and any other method is a single point on those. This sort missed our check against the temperatures at which chlorosilanes begin to exchange Cl for F on fluoride powders, which tests only an order. Over 14 cases, the path's highest point over the free reagent in r²SCAN+rVV10 put 16 of 22 like pairs (73%) in the measured order, where the mark was 75% and chance gives 50%. No other reagent or sort of surface was tested. Si(CH₃)₄, which doesn't react, lay above SiCl₄ on 5 of the 5 fluorides that have both values, where the mark was 5 of 6. No single step's measured barrier was found. RPBE has no dispersion term, so can put a state that dispersion binds, as it does a large adsorbed molecule, far too high. The methods' agreement is therefore also counted without it. A search with twice the effort and another seed led DFT to a highest saddle or a product over 0.1 eV lower in 8 of 28 repeated cases (by up to 1.19 eV), and to another sort of outcome in 3. On bare oxides alone, it found a lower one in 4 of 7. "], "members": [{"member": "SiCl₂(CH₃)₂", "note": "F* + SiCl₂(CH₃)₂ → Cl* + SiFCl(CH₃)₂. Si goes to a terminal F of the same Ti atom. Its own record lists a doubt.", "r²SCAN+rVV10": 1.27, "HSE06-D3(BJ)": 1.4, "rev-vdW-DF2": 1.26, "RPBE": 2.0}, {"member": "SiCl₄", "note": "F* + SiCl₄ → Cl* + SiFCl₃. Si goes to a terminal F of the same Ti atom.", "r²SCAN+rVV10": 1.36, "HSE06-D3(BJ)": 1.48, "rev-vdW-DF2": 1.36, "RPBE": 2.13, "ωB97M-V": 1.48}], "agreement": {"margin": 0.03, "all methods but RPBE": {"on_each_member's_sign": {"agree": 2, "disagree": 0}, "on_each_pair's_order": {"agree": 1, "disagree": 0}}, "all methods": {"on_each_member's_sign": {"agree": 2, "disagree": 0}, "on_each_pair's_order": {"agree": 1, "disagree": 0}}, "HSE06-D3(BJ) against r²SCAN+rVV10": {"on_each_member's_sign": {"agree": 2, "disagree": 0}, "on_each_pair's_order": {"agree": 1, "disagree": 0}, "mean_difference": 0.125, "mean_absolute_difference_as_percent_of_the_mean_size": 9.5, "mean_absolute_difference_in_changes_between_members_as_percent_of_their_mean_size": 11.1}, "rev-vdW-DF2 against r²SCAN+rVV10": {"on_each_member's_sign": {"agree": 2, "disagree": 0}, "on_each_pair's_order": {"agree": 1, "disagree": 0}, "mean_difference": -0.005, "mean_absolute_difference_as_percent_of_the_mean_size": 0.4, "mean_absolute_difference_in_changes_between_members_as_percent_of_their_mean_size": 11.1}, "RPBE against r²SCAN+rVV10": {"on_each_member's_sign": {"agree": 2, "disagree": 0}, "on_each_pair's_order": {"agree": 1, "disagree": 0}, "mean_difference": 0.75, "mean_absolute_difference_as_percent_of_the_mean_size": 57.0, "mean_absolute_difference_in_changes_between_members_as_percent_of_their_mean_size": 44.4}}}, {"quantity": "the saddle's energy from the gas, in eV", "methods_and_checks": ["A model of a step in thermal atomic layer etching. Materials and reagents are varied systematically, so this pair needn't be a known or workable etch. A star marks what is bound to the surface. Each gas is the one written molecule, though some would condense or form dimers, as those of Al and Ga do strongly. Plane-wave PAW DFT on slabs in the DFT code, with no zero-point terms. A learned potential proposed the structures, r²SCAN+rVV10 converged them, and any other method is a single point on those. This sort missed our check against the temperatures at which chlorosilanes begin to exchange Cl for F on fluoride powders, which tests only an order. Over 14 cases, the path's highest point over the free reagent in r²SCAN+rVV10 put 16 of 22 like pairs (73%) in the measured order, where the mark was 75% and chance gives 50%. No other reagent or sort of surface was tested. Si(CH₃)₄, which doesn't react, lay above SiCl₄ on 5 of the 5 fluorides that have both values, where the mark was 5 of 6. No single step's measured barrier was found. RPBE has no dispersion term, so can put a state that dispersion binds, as it does a large adsorbed molecule, far too high. The methods' agreement is therefore also counted without it. A search with twice the effort and another seed led DFT to a highest saddle or a product over 0.1 eV lower in 8 of 28 repeated cases (by up to 1.19 eV), and to another sort of outcome in 3. On bare oxides alone, it found a lower one in 4 of 7. "], "members": [{"member": "SiCl₂(CH₃)₂", "note": "F* + SiCl₂(CH₃)₂ → Cl* + SiFCl(CH₃)₂. Si goes to a terminal F of the same Ti atom. Its own record lists a doubt.", "r²SCAN+rVV10": 0.9, "HSE06-D3(BJ)": 0.92, "rev-vdW-DF2": 0.96, "RPBE": 2.0}, {"member": "SiCl₄", "note": "F* + SiCl₄ → Cl* + SiFCl₃. Si goes to a terminal F of the same Ti atom.", "r²SCAN+rVV10": 1.0, "HSE06-D3(BJ)": 1.0, "rev-vdW-DF2": 1.08, "RPBE": 2.13, "ωB97M-V": 1.11}], "agreement": {"margin": 0.03, "all methods but RPBE": {"on_each_member's_sign": {"agree": 2, "disagree": 0}, "on_each_pair's_order": {"agree": 1, "disagree": 0}}, "all methods": {"on_each_member's_sign": {"agree": 2, "disagree": 0}, "on_each_pair's_order": {"agree": 1, "disagree": 0}}, "HSE06-D3(BJ) against r²SCAN+rVV10": {"on_each_member's_sign": {"agree": 2, "disagree": 0}, "on_each_pair's_order": {"agree": 1, "disagree": 0}, "mean_difference": 0.01, "mean_absolute_difference_as_percent_of_the_mean_size": 1.1, "mean_absolute_difference_in_changes_between_members_as_percent_of_their_mean_size": 20.0}, "rev-vdW-DF2 against r²SCAN+rVV10": {"on_each_member's_sign": {"agree": 2, "disagree": 0}, "on_each_pair's_order": {"agree": 1, "disagree": 0}, "mean_difference": 0.07, "mean_absolute_difference_as_percent_of_the_mean_size": 7.4, "mean_absolute_difference_in_changes_between_members_as_percent_of_their_mean_size": 20.0}, "RPBE against r²SCAN+rVV10": {"on_each_member's_sign": {"agree": 2, "disagree": 0}, "on_each_pair's_order": {"agree": 1, "disagree": 0}, "mean_difference": 1.11, "mean_absolute_difference_as_percent_of_the_mean_size": 117.4, "mean_absolute_difference_in_changes_between_members_as_percent_of_their_mean_size": 30.0}}}, {"quantity": "the adsorption energy, in eV", "methods_and_checks": ["A model of a step in thermal atomic layer etching. Materials and reagents are varied systematically, so this pair needn't be a known or workable etch. A star marks what is bound to the surface. Each gas is the one written molecule, though some would condense or form dimers, as those of Al and Ga do strongly. Plane-wave PAW DFT on slabs in the DFT code, with no zero-point terms. A learned potential proposed the structures, r²SCAN+rVV10 converged them, and any other method is a single point on those. This sort missed our check against the temperatures at which chlorosilanes begin to exchange Cl for F on fluoride powders, which tests only an order. Over 14 cases, the path's highest point over the free reagent in r²SCAN+rVV10 put 16 of 22 like pairs (73%) in the measured order, where the mark was 75% and chance gives 50%. No other reagent or sort of surface was tested. Si(CH₃)₄, which doesn't react, lay above SiCl₄ on 5 of the 5 fluorides that have both values, where the mark was 5 of 6. No single step's measured barrier was found. RPBE has no dispersion term, so can put a state that dispersion binds, as it does a large adsorbed molecule, far too high. The methods' agreement is therefore also counted without it. A search with twice the effort and another seed led DFT to a highest saddle or a product over 0.1 eV lower in 8 of 28 repeated cases (by up to 1.19 eV), and to another sort of outcome in 3. On bare oxides alone, it found a lower one in 4 of 7. "], "members": [{"member": "SiCl₂(CH₃)₂", "note": "F* + SiCl₂(CH₃)₂ → Cl* + SiFCl(CH₃)₂. Its own record lists a doubt.", "r²SCAN+rVV10": -0.37, "HSE06-D3(BJ)": -0.48, "rev-vdW-DF2": -0.3, "RPBE": 0.24}, {"member": "SiCl₄", "note": "F* + SiCl₄ → Cl* + SiFCl₃.", "r²SCAN+rVV10": -0.36, "HSE06-D3(BJ)": -0.48, "rev-vdW-DF2": -0.28, "RPBE": 0.25, "ωB97M-V": -0.37}], "agreement": {"margin": 0.03, "all methods but RPBE": {"on_each_member's_sign": {"agree": 2, "disagree": 0}, "on_each_pair's_order": {"agree": 0, "disagree": 0, "too_close_to_tell": 1}}, "all methods": {"on_each_member's_sign": {"agree": 0, "disagree": 2}, "on_each_pair's_order": {"agree": 0, "disagree": 0, "too_close_to_tell": 1}}, "HSE06-D3(BJ) against r²SCAN+rVV10": {"on_each_member's_sign": {"agree": 2, "disagree": 0}, "on_each_pair's_order": {"agree": 0, "disagree": 0, "too_close_to_tell": 1}, "mean_difference": -0.115, "mean_absolute_difference_as_percent_of_the_mean_size": 31.5, "mean_absolute_difference_in_changes_between_members_as_percent_of_their_mean_size": null}, "rev-vdW-DF2 against r²SCAN+rVV10": {"on_each_member's_sign": {"agree": 2, "disagree": 0}, "on_each_pair's_order": {"agree": 0, "disagree": 0, "too_close_to_tell": 1}, "mean_difference": 0.075, "mean_absolute_difference_as_percent_of_the_mean_size": 20.5, "mean_absolute_difference_in_changes_between_members_as_percent_of_their_mean_size": null}, "RPBE against r²SCAN+rVV10": {"on_each_member's_sign": {"agree": 0, "disagree": 2}, "on_each_pair's_order": {"agree": 0, "disagree": 0, "too_close_to_tell": 1}, "mean_difference": 0.61, "mean_absolute_difference_as_percent_of_the_mean_size": 167.1, "mean_absolute_difference_in_changes_between_members_as_percent_of_their_mean_size": null}}}, {"quantity": "the reaction energy, in eV", "methods_and_checks": ["A model of a step in thermal atomic layer etching. Materials and reagents are varied systematically, so this pair needn't be a known or workable etch. A star marks what is bound to the surface. Each gas is the one written molecule, though some would condense or form dimers, as those of Al and Ga do strongly. Plane-wave PAW DFT on slabs in the DFT code, with no zero-point terms. A learned potential proposed the structures, r²SCAN+rVV10 converged them, and any other method is a single point on those. This sort missed our check against the temperatures at which chlorosilanes begin to exchange Cl for F on fluoride powders, which tests only an order. Over 14 cases, the path's highest point over the free reagent in r²SCAN+rVV10 put 16 of 22 like pairs (73%) in the measured order, where the mark was 75% and chance gives 50%. No other reagent or sort of surface was tested. Si(CH₃)₄, which doesn't react, lay above SiCl₄ on 5 of the 5 fluorides that have both values, where the mark was 5 of 6. No single step's measured barrier was found. RPBE has no dispersion term, so can put a state that dispersion binds, as it does a large adsorbed molecule, far too high. The methods' agreement is therefore also counted without it. A search with twice the effort and another seed led DFT to a highest saddle or a product over 0.1 eV lower in 8 of 28 repeated cases (by up to 1.19 eV), and to another sort of outcome in 3. On bare oxides alone, it found a lower one in 4 of 7. "], "members": [{"member": "SiCl₂(CH₃)₂", "note": "F* + SiCl₂(CH₃)₂ → Cl* + SiFCl(CH₃)₂. Its own record lists a doubt.", "r²SCAN+rVV10": -0.26, "HSE06-D3(BJ)": -0.28, "rev-vdW-DF2": -0.24, "RPBE": -0.1}, {"member": "SiCl₄", "note": "F* + SiCl₄ → Cl* + SiFCl₃.", "r²SCAN+rVV10": -0.33, "HSE06-D3(BJ)": -0.34, "rev-vdW-DF2": -0.3, "RPBE": -0.15, "ωB97M-V": -0.28}], "agreement": {"margin": 0.03, "all methods but RPBE": {"on_each_member's_sign": {"agree": 2, "disagree": 0}, "on_each_pair's_order": {"agree": 1, "disagree": 0}}, "all methods": {"on_each_member's_sign": {"agree": 2, "disagree": 0}, "on_each_pair's_order": {"agree": 1, "disagree": 0}}, "HSE06-D3(BJ) against r²SCAN+rVV10": {"on_each_member's_sign": {"agree": 2, "disagree": 0}, "on_each_pair's_order": {"agree": 1, "disagree": 0}, "mean_difference": -0.015, "mean_absolute_difference_as_percent_of_the_mean_size": 5.1, "mean_absolute_difference_in_changes_between_members_as_percent_of_their_mean_size": 14.3}, "rev-vdW-DF2 against r²SCAN+rVV10": {"on_each_member's_sign": {"agree": 2, "disagree": 0}, "on_each_pair's_order": {"agree": 1, "disagree": 0}, "mean_difference": 0.025, "mean_absolute_difference_as_percent_of_the_mean_size": 8.5, "mean_absolute_difference_in_changes_between_members_as_percent_of_their_mean_size": 14.3}, "RPBE against r²SCAN+rVV10": {"on_each_member's_sign": {"agree": 2, "disagree": 0}, "on_each_pair's_order": {"agree": 1, "disagree": 0}, "mean_difference": 0.17, "mean_absolute_difference_as_percent_of_the_mean_size": 57.6, "mean_absolute_difference_in_changes_between_members_as_percent_of_their_mean_size": 28.6}}}]}